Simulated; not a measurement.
{"formula": "Ta2WSeS5", "space_group": "Cm", "property": "optical response and colour of a metal", "method": {"name": "r²SCAN+rVV10", "program": "dft", "known_error": "In our tests on 21 metals, its reflectance near 633 nm missed the measured one by 4 percentage points in the median, but by 19 to 28 in copper, TiN and AuAl₂, and in an earlier test by 38 in VN."}, "notes": ["The spectrum is that of independent particles, without local fields or spin–orbit coupling. The free electrons' damping isn't calculated, but taken as 0.1 eV. The transitions between bands are smeared by 0.1 eV, and their lifetimes, which would smooth peaks and dips, are left out.", "A reflectance is a flat surface's at normal incidence, and the colour is that of its mirror reflection in daylight. They and ε are means over polarisations. The film is free-standing and has that mean ε, and the sunlight is AM1.5G. The sphere is far smaller than the wavelength, and a value for a range is a mean over photon energy.", "Local fields would change ε most for light polarised perpendicular to its layers.", "The lowest plasmon is taken as the first energy at which ε₁ rises through zero with an ε₂ under 2, or under 5 if that zero is sharp. The strongest peak of energy loss can lie far higher."], "structure": {"cell": {"a": 5.721, "b": 9.886, "c": 6.462, "beta": 107.01}, "sites": [["Ta", "4b", 0, 0.1676, 0], ["W", "2a", 0.4915, 0, 0.001], ["Se", "2a", 0.9145, 0, 0.2769], ["S", "2a", 0.7423, 0, 0.7576], ["S", "4b", 0.2508, 0.1643, 0.7501], ["S", "4b", 0.4155, 0.1643, 0.2505]], "relaxed_in": "r²SCAN+rVV10", "starting_structure": "a calculated one, made by putting other elements into a structure from the Materials Project or the Crystallography Open Database and relaxing it with the learned potential PET-OMat"}, "values": {"unscreened_plasma_energy_of_free_electrons_eV": 2.82, "least_unscreened_plasma_energy_over_polarisations_eV": 0.43, "polarisation_of_plasmon_and_onset": "in the direction in which the crystal conducts best", "lowest_plasmon_eV": 1.12, "interband_onset_eV": null, "width_of_clear_window_above_plasmon_eV": 1.04, "reflectance_percent": {"450 nm": 35, "550 nm": 27, "633 nm": 24, "650 nm": 24}, "permittivity_at_633_nm": {"ε1": 8.6, "ε2": 0.97}, "interband_ε2": {"0.5 eV": 6.9, "0.75 eV": 5.1, "1 eV": 3.7, "1.25 eV": 1.0, "1.5 eV": 0.66, "2 eV": 0.92, "3 eV": 8.3, "5 eV": 10}, "colour_CIELAB": {"L*": 59, "a*": 0, "b*": -10, "C*": 10}, "sunlight_absorbed_by_an_opaque_piece_percent": 69, "daylight_through_a_10_nm_film_percent": 71, "width_of_hyperbolic_range_eV": 0.48, "absorption_of_a_small_sphere_in_water_um2_per_um3": {"400 to 700 nm": 2.8, "700 to 1350 nm": 8.6}, "mean_interband_ε2_from_800_to_2500_nm": 3.4}, "ground_state": {"method": "r²SCAN+rVV10", "program": "dft", "energy_above_hull_meV_per_atom": 21, "magnetic_order": "none"}, "notes_on_the_results": {"notes": ["The free electrons' plasma energy is 2.82 eV (3.5 along a, 3.4 along b and 0.4 perpendicular to the ab plane). The plasmon is given for light polarised in the direction in which the crystal conducts best. With the transitions between bands, the lowest plasmon lies at 1.12 eV, where that polarisation's ε₁ rises through zero and ε₂, with the free electrons' part, is 1.2.", "Up to 8 eV, the mean ε₂ of the transitions between bands has local peaks of 9.3 at 3.2 eV and 12 at 5.9 eV. For light polarised in the direction in which the crystal conducts best, the ε₂ of the transitions between bands is already over 1 at 0.3 eV, the lowest energy that is looked at, so no onset is given. But it falls under 1 higher up. Counting only energies below 5 eV, it stays there longest from 0.76 eV, and that stretch ends at 2.16 eV. It stays under 1 from the plasmon up to 2.16 eV, which is a clear window of 1.04 eV.", "At 633 nm, depending on the polarisation, the reflectance runs from 21 to 26%, a contrast of 6 points by the unrounded values.", "Between 0.5 and 5 eV, a small sphere of it in water absorbs with its most prominent peak at 0.98 eV, where its cross-section for each volume is 42 μm² per μm³ and ε is −3.5 + 1.7i for the polarisation that absorbs most. The sphere's plasmon needs ε₁ near −3.5 and a small ε₂.", "From 0.3 eV, the lowest energy that is looked at, to 0.78 eV the crystal is hyperbolic: ε₁ is negative for one polarisation and positive for another, and in both larger in size than ε₂. The loss matters least at 0.40 eV, where ε is −64 + 23i along a and 18 + 2.8i perpendicular to the ab plane. Its upper end is set by the positive ε₁, and just beyond it ε is 17 + 17i perpendicular to the ab plane."]}, "run_times": {"this_property": ["r²SCAN+rVV10 single point with independent-particle optics (9 atoms, 360 k-points, 180-point k-mesh for the optics, 110 bands, k·p interpolation between the k-points): 38 s on 16 vCPUs (AMD EPYC)."]}}